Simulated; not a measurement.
{"fragment": "Al(N(CH3)2)3Cl", "formula": "AlC6H18N3Cl", "face": "θ-CuAl₂(001)", "about": "Part of a network of reactions for the thermal atomic layer deposition of CuAl2 on itself. The slab was cut from the crystal at rev-vdW-DF2's lattice (a = 6.044, c = 4.870 Å), and is 7.1 Å thick, with its lowest 55% of atoms held and Al outermost. In rev-vdW-DF2 it had the lowest surface energy of 29 endings of 9 low-index faces that aren't polar, each in its smallest cell, at chemical potentials midway between those of the film's equilibria with its two neighbouring solids. In rev-vdW-DF2's tests of this slab with Cl, CO and an adatom, a finer k-mesh than the energies' moved an energy of adsorption by up to 0.07 eV (5.8%), a wider cell (where the site was the same) by 0.02 eV (1.8%), and more held layers by 0.10 eV (8.0%), where the percentages are of those energies' mean size. The film is taken to be this form of the crystal, though it may grow in another, or be amorphous.", "method": "Plane-wave PAW DFT. rev-vdW-DF2 made the structures and vibrations, from starts that learned potentials proposed, and r²SCAN+rVV10, optB88-vdW and RPBE are single points on those structures. optB88-vdW is close kin to rev-vdW-DF2, so their agreement shows little, and RPBE has no dispersion, so it binds large fragments too weakly. A star marks what is adsorbed. Each fragment is alone in its cell on a clean face, where a film that grows is crowded and rough. Energies are electronic, with no zero-point energy unless they say so. The slab is Al80Cu30, with its lowest 60 atoms held, in a cell of 1.83 nm² by 25 Å, with a dipole correction. Its k-mesh is 2×2 shifted for structures and 3×3 for energies, which are extrapolated from a Gaussian smearing of 0.2 eV. Each energy had a search for lower electronic states. rev-vdW-DF2's also tested for a magnet, and the other methods have spin only where it found one. Free molecules and solids were relaxed in rev-vdW-DF2 too, in cells and meshes of their own, and each method has one cutoff for them and the slab. Atoms count as bonded within 1.22 times the sum of their covalent radii plus 0.1 Å, and hollows of different stacking aren't told apart. Wavenumbers are with the slab held still, so by the reduced mass the stretch of a bond to one of its atoms is too low, by up to about half where that atom is much the lighter.", "search": "The learned potential PET-MAD relaxed 112 starts, which were made by docking it at random sites. It then tried 96 changes to the lowest. Another learned potential relaxed 144 more starts. DFT relaxed 2 of the proposed structures.", "known_errors": ["Against 9 binding energies of H, O and small molecules on Ru, Rh and Ir, derived from measurements, the mean absolute error was 0.33 eV (29% of the mean size) in rev-vdW-DF2, 0.49 (43%) in r²SCAN+rVV10, 0.33 (29%) in optB88-vdW and 0.29 (25%) in RPBE. In rev-vdW-DF2, all of them were too strong. RPBE's error is mostly that of NH₃ and two alkanes, which it binds too weakly or not at all. In rev-vdW-DF2, 7 differences between them of over 0.2 eV (0.61 on average) were 25% off, and 100% had the right sign. So rev-vdW-DF2 missed our pass mark (0.2 eV and 25%, with differences under 50% off and 85% right in sign). Trends between faces are barely tested. No measured case had a halogen, a precursor or a large ligand, or was on Mo or a compound.", "In all 26 whole reactions that were checked against tabulated enthalpies (of metal halides, carbonyls and RuO₄), all four methods put the way from the gaseous precursor to the film too far uphill, by a mean 1.6 to 1.9 eV a molecule (47% to 57% of the mean size). Their spread doesn't show this error, and how it's shared among the steps is unknown.", "A random 75 early fragments were searched again, about three times as hard and from another seed. In rev-vdW-DF2 that found a state over 0.1 eV lower (3% of a mean formation energy) in 6 of them, by at most 0.8 eV. The larger ones among them had had about 50 to 65 starts on PET-MAD, where later ones have 112."], "first_starts_that_became_something_else_on_PET-MAD": {"Al(N(CH3)2)3* + Cl*": 27, "Al(N(CH3)2)2Cl* + N(CH3)2*": 2}, "formation_energy_eV": {"reaction": "Al(solid) + 6 CH4(g) + 3 NH3(g) + HCl(g) → Al(N(CH3)2)3Cl* + 8 H2(g)", "rev-vdW-DF2": 0.32, "r²SCAN+rVV10": 0.76, "optB88-vdW": -0.22, "RPBE": 4.1, "range": "4.32 eV, 320% of their mean size (0.98 eV without RPBE)", "signs": "differ"}, "in_rev-vdW-DF2": {"bonded": "Al to 2 Al; N to 1 Al (×3)", "bonds_to_the_slab_Å": {"Al1–Al(s)": [3.04, 3.04], "N6–Al(s)": [2.08], "N15–Al(s)": [2.06], "N24–Al(s)": [2.08]}, "own_bonds_Å": {"Al1–N6": 1.96, "C2–N6": 1.49, "N6–C7": 1.49, "Al1–N15": 1.94, "C11–N15": 1.49, "N15–C16": 1.49, "Al1–N24": 1.96, "C20–N24": 1.49, "N24–C25": 1.49, "Al1–Cl29": 2.17}, "bader_charge_e": -1.15, "bader_charges_e": {"Al1": 2.39, "C2": 0.27, "N6": -1.5, "C7": 0.28, "C11": 0.27, "N15": -1.5, "C16": 0.27, "C20": 0.28, "N24": -1.5, "C25": 0.27, "Cl29": -0.81}, "work_function_eV": {"clean": 4.06, "with_it": 3.72}, "largest_move_of_a_slab_atom_Å": 0.41, "poses_and_their_eV_above_it_on_the_structures_mesh": [["Al to 2 Al; N to 1 Al (×3)", 0.0], ["Al to 1 Al; N to 1 Al (×3)", 0.23]], "structure_Å": "Al1 0.00 0.00 2.87; C2 1.65 -2.32 2.85; H3 1.79 -3.39 2.61; H4 2.47 -1.78 2.36; H5 1.74 -2.19 3.95; N6 0.32 -1.86 2.37; C7 -0.66 -2.80 2.99; H8 -0.76 -2.61 4.07; H9 -1.64 -2.71 2.51; H10 -0.32 -3.83 2.83; C11 -2.12 1.92 2.94; H12 -1.93 1.96 4.03; H13 -1.54 2.71 2.45; H14 -3.19 2.14 2.76; N15 -1.79 0.58 2.38; C16 -2.84 -0.33 2.92; H17 -2.81 -1.30 2.41; H18 -3.83 0.11 2.74; H19 -2.71 -0.49 4.01; C20 2.70 0.93 2.87; H21 2.69 0.78 3.97; H22 3.43 1.72 2.63; H23 3.07 0.01 2.38; N24 1.36 1.31 2.37; C25 1.09 2.65 2.97; H26 0.24 3.14 2.47; H27 0.88 2.56 4.05; H28 1.96 3.30 2.83; Cl29 0.04 -0.01 5.04; Al(s) 0.32 -1.59 0.30; Al(s) 1.21 1.08 0.30; Al(s) -1.89 0.63 0.33"}, "run_times": ["a search for a fragment's poses with the learned potential PET-MAD (139 atoms): 1,940 s on 16 vCPUs (Intel Xeon).", "relaxations with a learned potential, and not DFT (139 atoms): 39 s on one shared H100.", "rev-vdW-DF2 relaxation of a slab, 3 runs (110 to 139 atoms): 31 to 153 s each on 16 vCPUs (AMD EPYC).", "rev-vdW-DF2 single point on a slab, with a search for lower electronic states, 3 runs (110 to 139 atoms): 31 to 241 s each on 16 vCPUs (AMD EPYC).", "r²SCAN+rVV10 single point on a slab, with a search for lower electronic states, 2 runs (110 to 139 atoms): 165 to 268 s each on 16 vCPUs (AMD EPYC).", "optB88-vdW single point on a slab, with a search for lower electronic states, 2 runs (110 to 139 atoms): 66 to 83 s each on 16 vCPUs (AMD EPYC).", "RPBE single point on a slab, with a search for lower electronic states, 2 runs (110 to 139 atoms): 41 to 52 s each on 16 vCPUs (AMD EPYC).", "rev-vdW-DF2 force constants of an adsorbate by finite differences in the DFT code, 5 runs (139 atoms): 761 to 1,687 s each on 16 vCPUs (AMD EPYC, Intel Xeon)."]}